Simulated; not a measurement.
{"formula": "NaAc(CN2)2", "space_group": "I422", "property": "Bader charges", "method": {"name": "r²SCAN, with Bader's analysis of the density", "program": "our DFT code", "known_error": "In our tests on over 100 crystals, our DFT code's and VASP's mean charges of an element differed by 0.01 e in the median, and by about 0.3 e at most, in perchlorates, where our DFT code's match a calculation with all the electrons."}, "notes": ["A Bader charge is not an oxidation state: in a salt it's usually smaller, and in an alloy it also counts how the atoms share the space.", "Our own script averages the atoms' charges, and gives any maximum of the density on a bond between two like atoms of a non-metal or metalloid to those atoms.", "The values leave out spin–orbit coupling.", "The remaining notes are on the crystal's structure and ground state.", "The gap in r²SCAN is typically 20 to 30% too narrow, by our tests."], "structure": {"cell": {"a": 5.78, "c": 6.566}, "sites": [["Na", "2a", 0, 0, 0], ["Ac", "2b", 0, 0, 0.5], ["C", "4d", 0, 0.5, 0.25], ["N", "8j", 0.3497, 0.8497, 0.25]], "relaxed_in": "r²SCAN", "starting_structure": "a calculated one from the Alexandria database"}, "values": {"mean_charges_e": {"Na": 0.88, "Ac": 2.28, "C": 1.7, "N": -1.64}, "mean_basin_volumes_Å3": {"Na": 8.9, "Ac": 21.9, "C": 5.8, "N": 16.8}}, "ground_state": {"method": "r²SCAN", "program": "our DFT code", "energy_above_hull_meV_per_atom": 5, "magnetic_order": "none"}, "run_times": {"this_property": ["Our DFT code, r²SCAN single point with Bader charges (8 atoms, 7×7×7 k-mesh): 19 s on 4 vCPUs (Intel Xeon)."]}}